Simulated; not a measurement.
{"subject": "A step of wet etching: the Si–O bond of Si(CH₂OH)(OH)₂–OSiH₃, attacked in water by OH⁻, with 3 further water molecules", "context": "The cluster is a free molecule that stands for one site of a low-k film or a silane's monolayer, with no lattice to hold it. The etchant is met in TMAH, KOH and ammonia baths. Clusters and etchants are crossed systematically, so this needn't be a workable etch, and one step's rate isn't a film's etch rate.", "cluster_smiles": "OC[Si:1](O)(O)[O:2][SiH3]", "etchant_smiles": "[OH-:3]", "numbered_atoms": "1 is the centre, 2 leaves it, and 3 or an atom like it attacks. Protons on N, O, S and halogens are free to move, so the names are of the starting forms.", "total_charge": -1, "method": {"search": "A learned potential (OrbMol-v2), with a correction for the solvent that we fitted to DFT, searched at random for the complexes, intermediates and saddles, with protons passing directly or by way of the other molecules. It kept only paths on which the named etchant breaks the named bond, though a water may bind the centre too, and which leave the cluster's other bonds whole. So an attack by another of the molecules, on another bond or on a capping group may be faster. Most of that search ran on a quicker network that we taught to copy the potential, which then refined the lowest. All structures are closed shells, so no path by way of radicals, or of the solid's own electrons and holes, was searched.", "structures_and_vibrations": "B3LYP-D4 in PySCF, in a C-PCM continuum of water with SMD's radii (but at least 2 Å for metals), then converged the lowest candidates, followed each saddle downhill to both its ends by relaxations in short steps, and gave the vibrations, by differences of its forces. Its basis is def2-SVP on H to F, and def2-TZVP on heavier atoms without the main groups' f functions, with diffuse functions on N, chalcogens and halogens. Every structure, vibration and energy here is from DFT or beyond. ", "energies": "Final energies are single points by PySCF, in the def2-TZVPD basis with density fitting, in SMD's continuum of water at 25 °C, with SMD18's radii for Br and I and at least 2 Å for each metal. Elements past Kr have def2's scalar-relativistic core potentials, and there is no other relativity, no spin–orbit coupling and no counterpoise correction. The second continuum is C-PCM, with 1.2 times the van der Waals radii (1.32 Å for H, and at least 2.4 Å for metals) and no surface tensions. The values in a vacuum are on the same structures. There most ions with two or more negative charges don't bind their last electrons, which only the basis holds in. CCSD(T) is a composite estimate of its basis limit in a vacuum, with ωB97M-V's solvation energy added: Hartree–Fock in quadruple zeta, MP2's correlation extrapolated from triple and quadruple zeta (both by PySCF), and Psi4's DLPNO-CCSD(T) less its local MP2 in triple zeta, with its normal cut-offs, but for a tight one on pairs and looser ones on triples. The bases are jun-cc-pV(n+d)Z for H, B to F and Al to Cl, cc-pwCVnZ for the d block, and aug-cc-pwCVnZ less its highest diffuse shell for the heavier p block, with core potentials from Cu on. The d block's outer cores and the heavier p block's d shells are correlated, and other cores are frozen. On 14 small reactions of ours, the local approximation was 0.014 eV (0.6% of their mean size) from canonical CCSD(T) on average, and at most 0.04 eV (3%), and bound every complex a little too weakly.", "charges_and_bond_orders": "Charges, Wiberg's bond orders (both in intrinsic atomic orbitals) and frontier levels are ωB97M-V's in SMD. Atoms are numbered by their lines in that point's own structure, and angles are in degrees.", "free_energies": "A free energy adds to each method's energy the zero-point and thermal terms of a rigid rotor and harmonic oscillator, with Grimme's free-rotor entropy for soft modes, at 1 mol/L. Each state is the lowest arrangement that was found for it, with no symmetry number or entropy of conformers, so values are for one bond. Changes of conformer and of hydrogen bonds, the moves of protons away from an intermediate's centre or within the reactants' and products' complexes, and a metal's uptake of water are all taken to be fast.", "barriers_and_rates": "The barrier is the largest rise in free energy along the path, from the separate reactants, their complex, or any intermediate that is reached before that rise's top. B3LYP-D4, with estimated thermal terms, judges which minima off the path are so reached. But where such a minimum seemed deep enough to raise the barrier, and its way in lay within about 30 kJ/mol of that top, ωB97M-V at 25 °C settles it for all methods. Every method's barrier is along the path that is lowest by ωB97M-V, which needn't be its own lowest. Rates are Eyring's, with no tunnelling or recrossing. The continuum is that of pure water at 25 °C at every temperature, which is a rough stand-in for a hot or concentrated bath, and its own entropy is counted in the energy. Bringing molecules together costs a gas's entropy here, so a barrier from the separate reactants probably grows too fast with temperature, by roughly 15 kJ/mol in 100 K, and these rates give no reliable activation energy."}, "known_errors": "These calculations missed their check against measurements, in every method. On 31 measured rates of molecules in water, ωB97M-V's barriers are 13 kJ/mol (17%) off on average, which is over a hundredfold in rate. It orders 49 of 53 clearly different pairs of molecules' rates rightly, but its differences are about as far off as the measured ones are large. Against 19 etch rates of Si, Ge and their compounds, each taken as one site's barrier, it's 27 kJ/mol (30%) off, and orders only 16 of 21 clear pairs rightly, so it doesn't predict selectivities. Its 22 activation energies are 30 kJ/mol (51%) too low on average. No molecule tested an oxidation, fluoride's attack on Si, or any bond of Si or Ge but Si–O, and nothing tested HfO₂, ZrO₂, a low-k film or any III–V compound but AlN. For Si–O bonds, ωB97M-V's barriers are 13 kJ/mol (19%) too high on average for four methylsiloxanes with H₃O⁺ and OH⁻, but 30 (30%) too low against six etch rates of silica. Water's own path also runs in such a bath, so a barrier above water's doesn't mean that this etchant slows the step. In our own tests, three new searches in place of the one, with an earlier and less thorough way of following them up, moved 102 barriers by 4 kJ/mol (6%) on average, 13 of them by over 10, and by at most 26. Converging and vibrating the structures again in a triple-zeta basis on every atom moved 21 smaller cases' barriers by 1.2 kJ/mol (1.4%) on average, and by at most 4. The forces leave out the grid's response. Adding it, on a finer grid, moved 34 structures' free energies by 0.3 kJ/mol on average (0.4% of a typical barrier), and by at most 3.", "separate_reactants": {"about": "The zero of every level is the cluster alone at 1 mol/L, and the etchant together with its waters at 1 mol/L, each in the continuum.", "cluster": {"centre": "Si3", "centre's_charge": 1.86, "centre's_neighbours": [{"atoms": "Si3–O6", "group": "O(Si), which leaves", "length_ang": 1.628, "bond_order": 0.73, "charge": -1.02, "hydrogen_bonds_accepted": 0}, {"atoms": "Si3–C2", "group": "CH₂(O)", "length_ang": 1.866, "bond_order": 0.75, "charge": -0.48, "angle_from_the_leaving_atom": 111}, {"atoms": "Si3–O4", "group": "OH", "length_ang": 1.646, "bond_order": 0.75, "charge": -0.91, "hydrogen_bonds_accepted": 0, "angle_from_the_leaving_atom": 104}, {"atoms": "Si3–O5", "group": "OH", "length_ang": 1.64, "bond_order": 0.77, "charge": -0.91, "hydrogen_bonds_accepted": 0, "angle_from_the_leaving_atom": 111}], "highest_filled_eV": -10.591, "lowest_empty_eV": 0.742}, "etchant_with_its_waters": {"molecules": "OH⁻ + 3 H₂O", "highest_filled_eV": -9.85}}, "mechanism": "associative: the centre takes a new group, and the bond breaks afterwards", "lowest_path_found": [{"point": "the reactants' complex", "molecules": "Si₂CH₇O₄⁻ + 4 H₂O", "free_energy_at_25_C_kJ_per_mol": {"ωB97M-V": -17.7, "PBE0-D3(BJ)": -21.2, "r²SCAN-D4": -25.3, "LC-ωPBE-D3(BJ)": -13.8, "ωB97M-V in C-PCM": -22.7}, "energy_without_thermal_terms_by_ωB97M-V_kJ_per_mol": -90.0, "centre": "Si3", "centre's_charge": 1.77, "centre's_neighbours": [{"atoms": "Si3–O6", "group": "O(Si), which leaves", "length_ang": 1.66, "bond_order": 0.68, "charge": -1.02, "hydrogen_bonds_accepted": 0}, {"atoms": "Si3–C2", "group": "CH₂(O)", "length_ang": 1.887, "bond_order": 0.73, "charge": -0.49, "angle_from_the_leaving_atom": 107}, {"atoms": "Si3–O4", "group": "O", "length_ang": 1.602, "bond_order": 0.91, "charge": -1.03, "hydrogen_bonds_accepted": 3, "angle_from_the_leaving_atom": 112}, {"atoms": "Si3–O5", "group": "OH", "length_ang": 1.653, "bond_order": 0.74, "charge": -0.94, "hydrogen_bonds_accepted": 0, "angle_from_the_leaving_atom": 103}]}, {"point": "saddle 1", "what": "Between the two ends of its descents, Si3–O9 forms and H16 moves from O9 to O5.", "unstable_mode_per_cm": "163i", "that_mode_mostly_changes": ["Si3–O9"], "free_energy_at_25_C_kJ_per_mol": {"ωB97M-V": 29.9, "PBE0-D3(BJ)": 31.4, "r²SCAN-D4": 24.2, "LC-ωPBE-D3(BJ)": 38.2, "ωB97M-V in C-PCM": 24.0}, "energy_without_thermal_terms_by_ωB97M-V_kJ_per_mol": -52.5, "centre": "Si3", "centre's_charge": 1.76, "centre's_neighbours": [{"atoms": "Si3–O6", "group": "O(Si), which leaves", "length_ang": 1.676, "bond_order": 0.64, "charge": -1.03, "hydrogen_bonds_accepted": 0}, {"atoms": "Si3–C2", "group": "CH₂(O)", "length_ang": 1.887, "bond_order": 0.76, "charge": -0.47, "angle_from_the_leaving_atom": 98}, {"atoms": "Si3–O4", "group": "OH", "length_ang": 1.66, "bond_order": 0.74, "charge": -0.91, "hydrogen_bonds_accepted": 0, "angle_from_the_leaving_atom": 98}, {"atoms": "Si3–O5", "group": "OH", "length_ang": 1.67, "bond_order": 0.7, "charge": -0.89, "hydrogen_bonds_accepted": 1, "angle_from_the_leaving_atom": 99}, {"atoms": "Si3–O9", "group": "OH", "length_ang": 2.371, "bond_order": 0.21, "charge": -0.92, "hydrogen_bonds_accepted": 2, "angle_from_the_leaving_atom": 176}]}, {"point": "intermediate 1", "what": "an adduct", "molecules": "Si₂CH₉O₅⁻ + 3 H₂O", "free_energy_at_25_C_kJ_per_mol": {"ωB97M-V": -2.0, "PBE0-D3(BJ)": 3.6, "r²SCAN-D4": -3.3, "LC-ωPBE-D3(BJ)": 6.0, "ωB97M-V in C-PCM": -5.6}, "energy_without_thermal_terms_by_ωB97M-V_kJ_per_mol": -90.8, "centre": "Si3", "centre's_charge": 1.75, "centre's_neighbours": [{"atoms": "Si3–O6", "group": "O(Si), which leaves", "length_ang": 1.774, "bond_order": 0.53, "charge": -1.04, "hydrogen_bonds_accepted": 0}, {"atoms": "Si3–C2", "group": "CH₂(O)", "length_ang": 1.905, "bond_order": 0.71, "charge": -0.48, "angle_from_the_leaving_atom": 90}, {"atoms": "Si3–O4", "group": "OH", "length_ang": 1.708, "bond_order": 0.65, "charge": -0.88, "hydrogen_bonds_accepted": 1, "angle_from_the_leaving_atom": 90}, {"atoms": "Si3–O5", "group": "OH", "length_ang": 1.696, "bond_order": 0.7, "charge": -0.92, "hydrogen_bonds_accepted": 0, "angle_from_the_leaving_atom": 90}, {"atoms": "Si3–O9", "group": "OH", "length_ang": 1.816, "bond_order": 0.51, "charge": -0.9, "hydrogen_bonds_accepted": 2, "angle_from_the_leaving_atom": 178}], "imaginary_modes_counted_as_real_per_cm": ["15i"]}, {"point": "saddle 2", "what": "Between the two ends of its descents, Si3–O6 breaks.", "unstable_mode_per_cm": "172i", "that_mode_mostly_changes": ["Si3–O6"], "free_energy_at_25_C_kJ_per_mol": {"ωB97M-V": 21.0, "PBE0-D3(BJ)": 24.0, "r²SCAN-D4": 16.5, "LC-ωPBE-D3(BJ)": 30.1, "ωB97M-V in C-PCM": 17.5}, "energy_without_thermal_terms_by_ωB97M-V_kJ_per_mol": -64.0, "centre": "Si3", "centre's_charge": 1.78, "centre's_neighbours": [{"atoms": "Si3–O6", "group": "O(Si), which leaves", "length_ang": 2.374, "bond_order": 0.19, "charge": -1.04, "hydrogen_bonds_accepted": 2}, {"atoms": "Si3–C2", "group": "CH₂(O)", "length_ang": 1.887, "bond_order": 0.76, "charge": -0.48, "angle_from_the_leaving_atom": 83}, {"atoms": "Si3–O4", "group": "OH", "length_ang": 1.689, "bond_order": 0.67, "charge": -0.94, "hydrogen_bonds_accepted": 0, "angle_from_the_leaving_atom": 177}, {"atoms": "Si3–O5", "group": "OH", "length_ang": 1.658, "bond_order": 0.73, "charge": -0.9, "hydrogen_bonds_accepted": 0, "angle_from_the_leaving_atom": 81}, {"atoms": "Si3–O8", "group": "OH", "length_ang": 1.67, "bond_order": 0.7, "charge": -0.89, "hydrogen_bonds_accepted": 1, "angle_from_the_leaving_atom": 78}]}, {"point": "the products' complex", "molecules": "SiCH₆O₄ + SiH₃O⁻ + 3 H₂O", "free_energy_at_25_C_kJ_per_mol": {"ωB97M-V": -10.5, "PBE0-D3(BJ)": -17.0, "r²SCAN-D4": -22.3, "LC-ωPBE-D3(BJ)": -5.0, "ωB97M-V in C-PCM": -19.4}, "energy_without_thermal_terms_by_ωB97M-V_kJ_per_mol": -87.5, "centre": "Si3", "centre's_charge": 1.78, "centre's_neighbours": [{"atoms": "Si3–O6", "group": "O(Si), which leaves", "length_ang": 3.529, "bond_order": 0, "charge": -1.03, "hydrogen_bonds_accepted": 3}, {"atoms": "Si3–C2", "group": "CH₂(O)", "length_ang": 1.873, "bond_order": 0.79, "charge": -0.46}, {"atoms": "Si3–O4", "group": "OH", "length_ang": 1.646, "bond_order": 0.76, "charge": -0.95, "hydrogen_bonds_accepted": 0}, {"atoms": "Si3–O5", "group": "OH", "length_ang": 1.648, "bond_order": 0.75, "charge": -0.93, "hydrogen_bonds_accepted": 1}, {"atoms": "Si3–O9", "group": "OH", "length_ang": 1.647, "bond_order": 0.76, "charge": -0.95, "hydrogen_bonds_accepted": 0}]}], "barrier": {"at_25_C_kJ_per_mol": {"ωB97M-V": 47.6, "PBE0-D3(BJ)": 52.7, "r²SCAN-D4": 49.5, "LC-ωPBE-D3(BJ)": 52.0, "ωB97M-V in C-PCM": 46.7}, "range_over_the_methods_kJ_per_mol": 6.0, "that_range_as_percent_of_ωB97M-V's_barrier": 13, "by_ωB97M-V_it_runs": "from the reactants' complex to saddle 1", "its_parts_by_ωB97M-V_kJ_per_mol": {"energy_in_a_vacuum": 22.8, "the_continuum": 14.6, "zero_point_energy": 1.8, "thermal_enthalpy": -5.0, "minus_T_times_entropy": 13.4}, "the_same_rise_by_the_structures'_B3LYP-D4_kJ_per_mol": 64.1}, "rates": [{"celsius": 25, "barrier_by_ωB97M-V_kJ_per_mol": 47.6, "log10_of_the_rate_per_second_with_1_mol_per_L_of_etchant": {"ωB97M-V": 4.4, "PBE0-D3(BJ)": 3.6, "r²SCAN-D4": 4.1, "LC-ωPBE-D3(BJ)": 3.7, "ωB97M-V in C-PCM": 4.6}, "log10_of_the_dilute_rate_constant_from_the_separate_reactants_by_ωB97M-V_L_per_mol_s": 7.6}, {"celsius": 80, "barrier_by_ωB97M-V_kJ_per_mol": 49.7, "log10_of_the_rate_per_second_with_1_mol_per_L_of_etchant": {"ωB97M-V": 5.5, "PBE0-D3(BJ)": 4.8, "r²SCAN-D4": 5.2, "LC-ωPBE-D3(BJ)": 4.9, "ωB97M-V in C-PCM": 5.7}}], "net_reaction": {"about": "That bond's reaction with the neutral reagent, between separate molecules in the continuum with no explicit water, each at 1 mol/L but for water, which is pure. Against eight measured equilibria, ωB97M-V's net reactions are 28 kJ/mol (109%) too favourable for the four in which HF replaces a borate's OH, and 6 (47%) off on average for the rest.", "smiles": "O + OC[Si](O)(O)O[SiH3] >> OC[Si](O)(O)O + O[SiH3]", "free_energy_at_25_C_kJ_per_mol": {"ωB97M-V": 6.1, "PBE0-D3(BJ)": 6.2, "r²SCAN-D4": 5.3, "LC-ωPBE-D3(BJ)": 8.1, "CCSD(T)": 8.3, "ωB97M-V in C-PCM": 6.9}, "energy_without_thermal_terms_by_ωB97M-V_kJ_per_mol": 20.7}, "starts_in_the_search": 10450, "series": ["Si(OH)₂R–OSiH₃, in which what changes is the group R on the centre", "Si(CH₂OH)(OH)₂–OSiH₃ with each etchant"], "structures_ang": {"the separate cluster": ["O 1.748 0.799 -0.724", "C 0.901 -0.192 -1.325", "Si -0.795 -0.080 -0.555", "O -1.547 1.357 -0.837", "O -1.642 -1.340 -1.175", "O -0.704 -0.168 1.068", "Si 0.204 -0.033 2.435", "H 2.637 0.722 -1.101", "H 0.828 -0.044 -2.419", "H 1.306 -1.209 -1.166", "H -1.741 1.604 -1.755", "H -2.590 -1.424 -0.987", "H -0.616 -0.513 3.571", "H 1.427 -0.863 2.316", "H 0.584 1.383 2.655"], "the reactants' complex": ["O 2.270 0.674 -1.347", "C 1.135 -0.077 -1.832", "Si -0.425 0.158 -0.797", "O -0.205 -0.308 0.719", "O -1.688 -0.590 -1.558", "O -0.821 1.767 -0.889", "Si -0.323 3.255 -0.414", "O -1.924 -3.256 -0.971", "O -1.237 1.161 2.677", "O 2.337 -0.089 1.367", "O -0.722 -2.779 1.420", "H 2.422 0.440 -0.406", "H 1.388 -1.153 -1.909", "H 0.947 0.267 -2.862", "H -1.463 -3.211 -0.092", "H -1.790 -1.561 -1.399", "H 0.589 3.166 0.753", "H 0.389 3.932 -1.528", "H -1.510 4.064 -0.044", "H -1.349 -3.798 -1.531", "H -0.847 0.618 1.931", "H -0.591 1.865 2.829", "H 2.434 0.686 1.939", "H 1.346 -0.180 1.215", "H 0.128 -3.223 1.555", "H -0.490 -1.827 1.174"], "saddle 1": ["O -0.943 -1.818 -1.041", "C -0.626 -0.527 -1.564", "Si -0.813 0.949 -0.402", "O -2.320 1.605 -0.171", "O 0.283 1.111 0.848", "O -0.200 2.127 -1.425", "Si 0.936 3.302 -1.453", "O 1.348 -2.732 0.229", "O -1.557 -0.700 1.130", "O 0.064 -2.118 2.622", "O 2.709 -0.277 0.215", "H -1.311 -1.606 -0.123", "H 0.423 -0.514 -1.914", "H -1.244 -0.311 -2.457", "H 0.980 -2.625 1.138", "H 0.005 0.550 1.592", "H 2.301 2.735 -1.300", "H 0.853 3.995 -2.762", "H 0.717 4.296 -0.371", "H 0.575 -2.496 -0.338", "H -0.427 -2.850 3.022", "H -2.490 -0.735 1.388", "H -0.623 -1.586 2.099", "H -2.895 1.095 0.415", "H 1.955 0.304 0.438", "H 2.299 -1.173 0.187"], "intermediate 1": ["O -1.391 -1.748 -1.010", "C -0.857 -0.458 -1.381", "Si -0.926 0.874 -0.021", "O 0.372 0.896 1.089", "O -2.216 1.968 0.106", "O -0.056 1.999 -1.081", "Si 1.413 2.677 -1.167", "O 0.774 -3.039 0.173", "O -1.847 -0.235 1.084", "O -0.624 -2.213 2.540", "O 2.451 -0.826 0.472", "H -1.854 -1.575 -0.162", "H 0.193 -0.594 -1.689", "H -1.391 -0.082 -2.273", "H 1.420 -2.296 0.216", "H -2.043 2.774 -0.402", "H 1.490 3.502 -2.404", "H 1.711 3.574 -0.015", "H 2.508 1.667 -1.239", "H 0.009 -2.663 -0.323", "H -0.090 -2.601 1.814", "H -2.712 0.106 1.349", "H -1.117 -1.488 2.087", "H 0.145 0.446 1.917", "H 2.885 -0.513 -0.336", "H 1.753 -0.153 0.655"], "saddle 2": ["O 1.314 -1.405 -0.346", "C 1.186 -0.341 -1.294", "Si 0.347 1.250 -0.724", "O 0.139 2.033 -2.206", "O 1.273 2.410 0.015", "O 0.550 0.248 1.419", "Si 1.392 0.915 2.626", "O -1.249 1.130 -0.247", "O -2.658 -0.800 -1.687", "O -1.067 -2.810 -0.528", "O -1.358 -1.587 2.057", "H 1.123 -0.960 0.529", "H 0.605 -0.705 -2.161", "H 2.179 -0.059 -1.693", "H -0.440 1.602 -2.851", "H 1.432 3.194 -0.532", "H 0.878 2.253 3.044", "H 2.845 1.083 2.322", "H 1.327 0.054 3.850", "H -1.292 0.752 0.649", "H -2.483 -0.647 -2.628", "H -2.217 -0.051 -1.224", "H -0.175 -2.387 -0.503", "H -1.631 -2.158 -1.002", "H -1.364 -2.107 1.226", "H -0.656 -0.907 1.888"], "the products' complex": ["O -0.219 3.306 1.934", "C -1.129 2.904 0.895", "Si -0.515 1.494 -0.175", "O -1.665 1.206 -1.317", "O -0.292 0.154 0.758", "O 0.556 -1.839 -0.614", "Si 0.878 -3.317 -0.046", "O 0.244 0.897 3.311", "O 0.913 1.946 -0.859", "O 2.308 -0.218 -1.715", "O -1.315 -1.264 -2.378", "H -0.053 2.537 2.522", "H -1.293 3.786 0.253", "H -2.119 2.648 1.318", "H -1.630 0.315 -1.759", "H 0.058 -0.684 0.283", "H 0.658 -3.419 1.429", "H 2.294 -3.727 -0.293", "H 0.019 -4.367 -0.676", "H 0.060 0.455 2.446", "H 1.484 1.214 -1.217", "H -0.495 0.646 3.886", "H 1.683 -0.909 -1.335", "H 2.256 -0.330 -2.676", "H -0.616 -1.577 -1.724", "H -2.069 -1.858 -2.249"]}, "run_times": ["search by a learned potential (OrbMol-v2) plus a model of solvation (26 atoms): 872 s on 32 vCPUs (AMD EPYC).", "convergence of saddles, with the descents to their ends, by B3LYP-D4 in C-PCM water, in PySCF, 2 runs (26 atoms): 543 to 567 s each on 8 vCPUs (AMD EPYC).", "relaxation of the lowest candidates by B3LYP-D4 in C-PCM water, in PySCF, 3 runs (26 atoms): 334 to 445 s each on 8 vCPUs (AMD EPYC, Intel Xeon).", "vibrations by B3LYP-D4 in C-PCM water, in PySCF, 6 runs (15 to 26 atoms): 255 to 956 s each on 16 vCPUs (AMD EPYC, Intel Xeon).", "search by a learned potential (OrbMol-v2) plus a model of solvation, 3 runs (11 to 15 atoms): 67 to 298 s each on 16 vCPUs (AMD EPYC, Intel Xeon).", "relaxation of the lowest candidates by B3LYP-D4 in C-PCM water, in PySCF, 5 runs (3 to 15 atoms): 17 to 210 s each on 4 vCPUs (AMD EPYC, Intel Xeon).", "vibrations by B3LYP-D4 in C-PCM water, in PySCF, 4 runs (3 to 12 atoms): 7 to 205 s each on 4 vCPUs (AMD EPYC).", "search by a learned potential (OrbMol-v2) plus a model of solvation, 2 runs (3 to 6 atoms): 10 to 18 s each on 4 vCPUs (AMD EPYC).", "def2-TZVPD single points in PySCF, in four functionals in SMD water, and in ωB97M-V also in C-PCM and a vacuum, 10 runs (3 to 26 atoms): 18 to 1,018 s each on 4 vCPUs (AMD EPYC)."]}